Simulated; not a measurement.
{"formula": "RbTlCaCl4", "space_group": "I4mm", "property": "relaxed structure and formation energy", "method": {"name": "r²SCAN+rVV10", "program": "our DFT code"}, "notes": ["A learned potential took the relaxation's first steps, and DFT finished it. No distortion of lower symmetry was looked for, except any that an order of spins or orbitals brings, so the crystal may be unstable against one.", "The values with spin–orbit coupling rest on a further run, with no atom moved. All the others leave it out. In our tests on six compounds, our DFT code and VASP differed by 0.01 eV per atom on average in the coupling's effect on the formation energy.", "The hull is built from a list of measured and predicted phases of these elements, in the same method. Most of those were relaxed by a learned potential and then loosely by DFT, which in a few left the potential's cell as it was.", "Without spin–orbit coupling, which lowers free atoms of Tl, Pb, Bi and Po, the cohesive energy is too high.", "A label such as Cl1 counts that element's sites, in the structure's order.", "The formation energy is relative to bcc Rb, hcp Tl, fcc Ca and Cl₂ molecules.", "Our list of phases has no other structure of this formula, so none was compared.", "Without spin–orbit coupling, the gap in r²SCAN+rVV10 of a halide of Tl or Pb is typically about 10% too narrow.", "With spin–orbit coupling a gap in r²SCAN+rVV10 is usually too narrow, so it needn't be nearer the real one than the gap without."], "structure": {"cell": {"a": 5.267, "c": 16.111}, "sites": [["Rb", "2a", 0, 0, 0], ["Tl", "2a", 0, 0, 0.2837], ["Ca", "2a", 0, 0, 0.6399], ["Cl", "2a", 0, 0, 0.47], ["Cl", "2a", 0, 0, 0.8057], ["Cl", "4b", 0, 0.5, 0.1379]], "relaxed_in": "r²SCAN+rVV10", "before_relaxation": {"source": "a calculated one from the Alexandria database", "space_group": "I4mm", "cell": {"a": 5.374, "c": 16.41}, "sites": [["Rb", "2a", 0, 0, 0], ["Tl", "2a", 0, 0, 0.289], ["Ca", "2a", 0, 0, 0.6407], ["Cl", "2a", 0, 0, 0.4716], ["Cl", "2a", 0, 0, 0.8054], ["Cl", "4b", 0, 0.5, 0.1383]]}}, "values": {"formation_energy_eV_per_atom": -2.184, "energy_above_hull_meV_per_atom": 53, "cohesive_energy_eV_per_atom": 3.7, "band_gap_eV": 4.8, "gap_is_direct": true, "least_direct_gap_eV": 4.8, "density_g_per_cm3": 3.51, "volume_Å3_per_atom": 31.92, "magnetic_order": "none", "formation_energy_with_spin_orbit_eV_per_atom": -2.156, "band_gap_with_spin_orbit_eV": 4.37, "least_direct_gap_with_spin_orbit_eV": 4.37, "dimensions_of_bonding": 3, "is_polar": true, "nearest_neighbours_Å": {"Ca–Cl": 2.63, "Tl–Cl": 3.0, "Rb–Cl": 3.13}, "neighbours": {"Rb": "9 Cl (1 at 3.13, 4 at 3.44 and 4 at 3.76 Å)", "Tl": "5 Cl (1 at 3.00 and 4 at 3.53 Å) [4 more Cl at 3.74 Å]", "Ca": "6 Cl (4 at 2.63, 1 at 2.67 and 1 at 2.74 Å) [CaCl₆ octahedron]", "Cl1": "1 Ca at 2.74 Å, 1 Tl at 3.00 Å and 4 Rb at 3.76 Å", "Cl2": "1 Ca at 2.67 Å and 1 Rb at 3.13 Å", "Cl3": "2 Ca at 2.63 Å (179° apart), 2 Rb at 3.44 Å and 2 Tl at 3.53 Å"}, "lowest_mixture_of_other_formulas": [{"formula": "RbCaCl3", "space_group": "Pnma", "share_of_atoms": 0.714, "formation_energy_eV_per_atom": -2.646, "structure_is_from": "Alexandria"}, {"formula": "TlCl", "space_group": "Pm-3m", "share_of_atoms": 0.286, "formation_energy_eV_per_atom": -1.214, "structure_is_from": "the Materials Project"}], "energy_above_that_mixture_meV_per_atom": 53}, "notes_on_the_results": {"notes": ["Through its 5 Cl, Tl shares edges with 4 Ca, and corners with 4 Tl (Tl–Cl–Tl 97°) and 1 Ca. Through its 6 Cl, Ca shares edges with 4 Tl, and corners with 1 Tl and 4 Ca (Ca–Cl–Ca 179°). That count leaves out Rb.", "No moments survive from a start with parallel spins.", "The band gap is direct, at a point near k = (0.5, 0, 0). The conduction bands are as low at the zone-boundary point k = (0.5, 0, 0.5), to within 0.01 eV. Here k is in the reciprocal axes of the conventional cell."], "on_the_method": {"known_error": "On compounds with a large volume per atom in our tests, it missed measured formation enthalpies by 0.06 eV per atom and volumes by 1.7% on average. Its competing phases and elements may have used any of our builds. Put on one zero, their energies agreed within 0.13 meV per atom in nine of ten, but about one magnetic run in fifty ended in another state."}}, "run_times": {"relaxation_and_ground_state": ["The learned potential PET-MAD, first guess at the structure, which DFT may not use (7 atoms): 13 s on 4 vCPUs (AMD EPYC).", "Our DFT code, r²SCAN+rVV10 single point, 2 runs (7 atoms): 9 s (32 k-points) and 12 s (36 k-points, spin-polarised) on 4 vCPUs (Intel Xeon).", "Our DFT code, r²SCAN+rVV10 relaxation (7 atoms, 36 k-points, 5 steps): 16 s on 4 vCPUs (Intel Xeon).", "Our DFT code, r²SCAN+rVV10 relaxation (7 atoms, 200 k-points, 2 steps): 5 s on 16 vCPUs (Intel Xeon).", "Our DFT code, r²SCAN+rVV10 single point with band energies, 3 runs (7 atoms, 36 k-points): from 10 s (bands at 11 k-points) to 17 s (bands at 51 k-points) on 4 vCPUs (Intel Xeon), summing to 42 s.", "Our DFT code, r²SCAN+rVV10+SOC single point with band energies, 2 runs (7 atoms, 32 k-points): 7 s (bands at 11 k-points) and 14 s (with a search for the band edges over many further k-points) on 16 vCPUs (Intel Xeon).", "Together these used 13 vCPU-minutes."]}}